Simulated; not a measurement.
{"formula": "Na4NiI6F", "space_group": "Cm", "property": "Bader charges", "method": {"name": "r²SCAN+U+rVV10 (U = 2.4 eV on Ni), with Bader's analysis of the density", "program": "our DFT code", "known_error": "In our tests on over 100 crystals, our DFT code's and VASP's mean charges of an element differed by 0.01 e in the median, and by about 0.3 e at most, in perchlorates, where our DFT code's match a calculation with all the electrons."}, "notes": ["Sites are numbered by element in the order of the structure's list, and are given only where an element's atoms differ by 0.05 e or more.", "A Bader charge is not an oxidation state: in a salt it's usually smaller, and in an alloy it also counts how the atoms share the space.", "Our own script averages the atoms' charges, and gives any maximum of the density on a bond between two like atoms of a non-metal or metalloid to those atoms.", "The values leave out spin–orbit coupling.", "The remaining notes are on the crystal's structure and ground state.", "In our tests on five chlorides and bromides, the gap in r²SCAN with a U was up to 1.5 eV too narrow. We have tested no fluoride, whose gap may be several eV too narrow.", "With spin–orbit coupling a gap in r²SCAN+U+rVV10 is usually too narrow, so it needn't be nearer the real one than the gap without.", "r²SCAN+U+rVV10 can choose the wrong magnetic order, or give one to a crystal that really has none."], "caution": "The crystal's structure or ground state is in some doubt; see the notes after the results.", "structure": {"cell": {"a": 12.165, "b": 10.226, "c": 12.757, "beta": 106.69}, "sites": [["Na", "2a", 0, 0, 0], ["Na", "2a", 0.1349, 0, 0.3608], ["Na", "2a", 0.4065, 0, 0.5207], ["Na", "2a", 0.691, 0, 0.857], ["Na", "4b", 0.2093, 0.1756, 0.6258], ["Na", "4b", 0.2763, 0.3221, 0.096], ["Ni", "2a", 0.3361, 0, 0.9718], ["Ni", "2a", 0.7839, 0, 0.4551], ["I", "2a", 0.2524, 0, 0.164], ["I", "2a", 0.4309, 0, 0.8046], ["I", "2a", 0.6688, 0, 0.6146], ["I", "2a", 0.8788, 0, 0.2877], ["I", "4b", 0.0031, 0.3121, 0.0803], ["I", "4b", 0.1208, 0.3108, 0.3477], ["I", "4b", 0.1791, 0.1864, 0.8706], ["I", "4b", 0.4242, 0.3055, 0.563], ["F", "2a", 0.2296, 0, 0.5318], ["F", "2a", 0.8211, 0, 0.0099]], "relaxed_in": "r²SCAN+U+rVV10 (U = 2.4 eV on Ni)", "starting_structure": "a calculated one, made by putting other elements into a structure from the Materials Project or the Crystallography Open Database and relaxing it with the learned potential PET-OMat"}, "values": {"mean_charges_e": {"Na": 0.88, "Ni": 0.8, "I": -0.57, "F": -0.91}, "charges_of_unlike_sites_e": {"I1": -0.74, "I2": -0.6, "I3": -0.67, "I4": -0.67, "I5": -0.42, "I6": -0.35, "I7": -0.66, "I8": -0.63}, "mean_basin_volumes_Å3": {"Na": 10.3, "Ni": 12.8, "I": 49.3, "F": 19.9}}, "ground_state": {"method": "r²SCAN+U+rVV10", "program": "our DFT code", "energy_above_hull_meV_per_atom": 150, "magnetic_order": "antiferromagnetic"}, "notes_on_the_results": {"notes": ["The basins leave out 3% of the cell, where the density is under 0.001 electrons per bohr³.", "The remaining notes are on the crystal's structure and ground state.", "The crystal's relaxation began in space group F-43m with 12 atoms in the primitive cell, and didn't keep that symmetry.", "Against the structure on which the magnetic orders were first compared, the lowest one's relaxation shifts atoms by up to 0.62 Å.", "The ground state's band edges weren't searched for again with spin–orbit coupling, so its gap with that may be too wide."]}, "run_times": {"this_property": ["Our DFT code, r²SCAN+U+rVV10 single point with Bader charges (48 atoms, 64 k-points, spin-polarised): 12 min on 32 vCPUs (Intel Xeon)."]}}